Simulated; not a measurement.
{"title": "Ligand's removal by adsorbed hydrogen, on bare Pt(111): first CH₄ dissociates at a bond to H; and in this step the two parts join again and leave", "sort": "ligand's removal by adsorbed hydrogen", "process": "Steps of this sort occur in the reducing step of a metal's deposition. These molecules and this surface are one of many combinations that were calculated for comparison, and need not be a working process.", "equation": "Me* + H* → CH₄", "notation": "A star marks what is bound to the surface.", "surface": "bare Pt(111), carrying the product of CH₄ → Me* + H*", "molecules": ["CH₄, methane"], "series": [{"series": "on several surfaces: first CH₄ dissociates at a bond to H; and in this step the two parts join again and leave", "what_changes": "the surface", "here": "bare Pt(111)"}, {"series": "on bare Pt(111): first HL dissociates at a bond to H; and in this step the two parts join again and leave", "what_changes": "the ligand L", "here": "Me"}], "method": {"slab": "The slab was cut from the bulk crystal, with 4 atomic layers. The lowest 2 are held at the bulk's places. The cell has r²SCAN+rVV10's own lattice constants. For this record DFT relaxed all but the 32 held atoms of the slab's 69 (Pt₆₄CH₄), in a periodic cell of 11.10 by 11.10 Å at 120° (1.07 nm²) that is 25 Å high.", "dft": "Plane-wave PAW DFT in our DFT code, with a cutoff of 570 eV (around which the plane waves fade out), a 3×3 mesh of k-points centred on Γ, Gaussian smearing of 0.2 eV and a dipole correction. Each gas is one molecule in a box, at the same cutoff. Structures were converged on r²SCAN+rVV10's own forces, to 0.03 eV/Å unless a doubt says otherwise, by our optimiser, in which a learned potential only chooses the next point. Each energy is then a single point with a search for lower electronic states, magnetic ones included. The values in rev-vdW-DF2 and RPBE are such single points on r²SCAN+rVV10's structures, and not those methods' own minima or saddles. RPBE has no dispersion term, so can put a state that dispersion binds, as it does a large adsorbed molecule, far too high.", "search": "Paths were searched with the potential PET-MAD (PET-MAD-S 1.6, learned from r²SCAN without spin), with D3(BJ) added. From 1 choice of reacting atoms it relaxed 195 poses with the bonds half made, tried to climb from 7 of them to saddles, and drove the bonds from 20 other starts, and found 20 paths, repeats included. A second learned potential made 127 further searches for saddles. The path that is given began as the second potential's proposal. 4 of the lowest paths were then tried in DFT. The record gives one that runs downhill from the gas if there is one, and otherwise the lowest, preferring those without side reactions. Each saddle has a negative curvature in DFT, and was followed down on both sides. A lower path, or another reaction altogether, may exist.", "zero_point_terms": "They are harmonic, from the vibrations of 9 atoms at and around the reacting bonds, with all the others held. Each is for r²SCAN+rVV10's own states, and needn't suit a method whose value is between others.", "warnings": "The optimiser's points go through the program's interface for dynamics, which can warn of a trajectory's energy whenever the search jumps to an unrelated structure. A real change of electronic state at a given structure shows against its single point, and is then listed as a doubt."}, "known_errors": ["Too few measurements were found to check this sort of step. Against the barrier to H₂'s desorption from Cu(111), derived from experiments, r²SCAN+rVV10 was 0.10 eV too high (11% of its size). On the same structures the error was 0.01 eV (1%) in rev-vdW-DF2, 0.01 eV (1%) in RPBE.", "In 97 random steps of this kind, searched with one potential, a second search with twice the tries found a path more than 0.1 eV lower, or one with no barrier, in 16, where barriers averaged 0.9 eV. Three slower ones hadn't ended, and neither search can find a mechanism that wasn't among its routes.", "On our structures, mostly of non-metals, VASP's single points repeated 133 of r²SCAN+rVV10's barriers to 0.008 eV on average (1% of their mean size), and 159 reaction energies to 0.012 eV (1%). A finer k-mesh moved such values by under 0.01 eV on average (under 1%), and by 0.17 eV at most.", "Energies are electronic ones, extrapolated to no smearing, with no zero-point, thermal or entropy terms and no spin–orbit coupling. They hold for this slab and coverage, and the slab's size wasn't varied for this case."], "doubts": ["Some of these results are doubtful; see the notes after them."], "reacting_bonds": {"site_and_mechanism": "from neighbouring sites", "bonds_to_form": ["H66–C65"], "bonds_free_to_break_or_stay": ["H66–Pt54", "H66–Pt55", "H66–Pt59", "C65–Pt60"]}, "outcome": "One saddle was found on the path.", "values": [{"quantity": "barrier", "definition": "The energy of the saddle less that of the surface before the step. The path itself starts 0.13 eV above the latter, and no barrier between those two was calculated.", "eV": {"r²SCAN+rVV10": 0.85, "rev-vdW-DF2": 0.78, "RPBE": 0.78}, "agreement": "The slab's 2 methods with dispersion span 0.07 eV, or 8% of r²SCAN+rVV10's value.", "zero_point_term_to_add_eV": {"r²SCAN+rVV10": 0.0}}, {"quantity": "reverse barrier", "definition": "The energy of the saddle less that of the path's end.", "eV": {"r²SCAN+rVV10": 0.62, "rev-vdW-DF2": 0.7, "RPBE": 0.97}, "agreement": "The slab's 2 methods with dispersion span 0.08 eV, or 13% of r²SCAN+rVV10's value.", "zero_point_term_to_add_eV": {"r²SCAN+rVV10": -0.11}}, {"quantity": "reaction energy", "definition": "The energy of the products apart less that of the surface before the step. It's negative where the step releases energy. The surface after was relaxed from this path's end, and may not be in its lowest form.", "eV": {"r²SCAN+rVV10": 0.44, "rev-vdW-DF2": 0.23, "RPBE": -0.34}, "agreement": "The slab's 2 methods with dispersion agree on the sign, and span 0.21 eV, or 48% of r²SCAN+rVV10's value. RPBE, without dispersion, has the opposite sign to r²SCAN+rVV10.", "zero_point_term_to_add_eV": {"r²SCAN+rVV10": 0.1}}, {"quantity": "reaction energy before anything leaves", "definition": "The energy of the path's end less that of the surface before the step.", "eV": {"r²SCAN+rVV10": 0.23, "rev-vdW-DF2": 0.08, "RPBE": -0.19}, "agreement": "The slab's 2 methods with dispersion agree on the sign, and span 0.15 eV, or 65% of r²SCAN+rVV10's value. RPBE, without dispersion, has the opposite sign to r²SCAN+rVV10.", "zero_point_term_to_add_eV": {"r²SCAN+rVV10": 0.11}}, {"quantity": "desorption energy of what leaves", "definition": "The energy of the products apart less that of the path's end. It includes the surface's relaxation afterwards, and no barrier to it was searched for.", "eV": {"r²SCAN+rVV10": 0.21, "rev-vdW-DF2": 0.14, "RPBE": -0.15}, "agreement": "The slab's 2 methods with dispersion agree on the sign, and span 0.07 eV, or 33% of r²SCAN+rVV10's value. RPBE, without dispersion, has the opposite sign to r²SCAN+rVV10.", "zero_point_term_to_add_eV": {"r²SCAN+rVV10": -0.01}}], "rate_constants": {"about": "log₁₀ of rates in s⁻¹ over one saddle at one site, by harmonic transition-state theory. Each takes its method's energies, and r²SCAN+rVV10's quantum vibrations of the atoms that the zero-point terms cover, with those under 50 cm⁻¹ raised to that. The spread is that of the methods with dispersion. It isn't the whole error, since tunnelling, other paths, anharmonic motion and the other atoms' entropy are left out. None is given where a barrier is too low for the theory, or from a molecule that the method binds by under 3kT. They haven't been checked against measurements, and aren't rates of growth or etching.", "tables": [{"of": "From the surface before the step over the saddle.", "rates": [{"celsius": 100, "log10_per_second": {"r²SCAN+rVV10": 1.5, "rev-vdW-DF2": 2.4, "RPBE": 2.4}, "spread_in_decades": 0.9}, {"celsius": 200, "log10_per_second": {"r²SCAN+rVV10": 4.0, "rev-vdW-DF2": 4.7, "RPBE": 4.7}, "spread_in_decades": 0.7}, {"celsius": 300, "log10_per_second": {"r²SCAN+rVV10": 5.6, "rev-vdW-DF2": 6.2, "RPBE": 6.2}, "spread_in_decades": 0.6}, {"celsius": 400, "log10_per_second": {"r²SCAN+rVV10": 6.8, "rev-vdW-DF2": 7.3, "RPBE": 7.3}, "spread_in_decades": 0.5}]}, {"of": "Backwards from the path's end over the saddle. The molecule can desorb instead, so this doesn't rank gases by how readily they react.", "rates": [{"celsius": 100, "log10_per_second": {"r²SCAN+rVV10": 4.2, "rev-vdW-DF2": 3.2, "RPBE": null}, "spread_in_decades": 1.0}, {"celsius": 200, "log10_per_second": {"r²SCAN+rVV10": 5.6, "rev-vdW-DF2": 4.8, "RPBE": null}, "spread_in_decades": 0.8}, {"celsius": 300, "log10_per_second": {"r²SCAN+rVV10": 6.6, "rev-vdW-DF2": null, "RPBE": null}}, {"celsius": 400, "log10_per_second": {"r²SCAN+rVV10": 7.2, "rev-vdW-DF2": null, "RPBE": null}}]}]}, "notes": ["A separate search over sites and conformers found no product of this equation alone that lies more than 0.05 eV below this path's."], "states": {"about": "All of these are r²SCAN+rVV10's, unless a key names another method. An atom's number is its place in the cell, and a bonded neighbour is any atom within about 1.3 times the sum of the covalent radii, which at a saddle can be a mere contact. Energies count from the surface before the step, with any arriving gas far away. An imaginary wavenumber is from DFT's curvature along a direction that the optimiser's model gave, so its size is a lower limit. Stiff vibrations are the harmonic ones above 1300 cm⁻¹, of the atoms around the reacting bonds alone. Where a molecule has no bound empty level, its LUMO is a state of its box. A d band's centre is taken from 10 eV below the Fermi level to 5 eV above. The dipole is the whole cell's, and is positive where its positive end is on top.", "in_order": [{"state": "the surface before the step", "is": "a minimum", "energy_eV": 0.0, "lengths_Å": {"H66–C65": 3.56, "H66–Pt54": 1.83, "H66–Pt55": 1.86, "H66–Pt59": 1.86, "C65–Pt60": 2.06}, "stiff_vibrations_per_cm": [1427, 1428, 3013, 3121, 3125], "bonded_neighbours_Å": {"Pt54": "H66 1.83, 9 Pt at 2.74 to 2.85", "Pt55": "H66 1.86, 9 Pt at 2.74 to 2.86", "Pt59": "H66 1.86, 9 Pt at 2.74 to 2.86", "Pt60": "C65 2.06, 9 Pt at 2.76 to 2.92", "C65": "H68 1.09, H67 1.09, H69 1.09, Pt60 2.06", "H66": "Pt54 1.83, Pt59 1.86, Pt55 1.86"}, "bader_charges_e": {"Pt54": -0.03, "Pt55": -0.02, "Pt59": -0.02, "Pt60": 0.08, "C65": -0.07, "H66": -0.07}, "work_function_eV": 5.52, "d_band_centres_from_the_fermi_level_eV": {"Pt54": -2.56, "Pt55": -2.57, "Pt59": -2.57, "Pt60": -2.67}, "dipole_e_Å": 0.16}, {"state": "the path's start", "is": "a minimum", "energy_eV": 0.13, "lengths_Å": {"H66–C65": 2.63, "H66–Pt54": 4.3, "H66–Pt55": 1.76, "H66–Pt59": 3.53, "C65–Pt60": 2.06}, "other_bonds_since_the_reactants": "Pt56–H66 formed"}, {"state": "the saddle", "is": "a saddle", "energy_eV": 0.85, "lengths_Å": {"H66–C65": 1.47, "H66–Pt54": 4.19, "H66–Pt55": 2.16, "H66–Pt59": 2.91, "C65–Pt60": 2.2}, "angles_deg": {"Pt54–H66–C65": 136, "Pt55–H66–C65": 172, "Pt59–H66–C65": 110, "Pt60–C65–H66": 49}, "imaginary_wavenumber_per_cm": 915, "stiff_vibrations_per_cm": [1409, 1431, 1801, 3020, 3117, 3184], "bonded_neighbours_Å": {"Pt54": "9 Pt at 2.76 to 2.79", "Pt55": "9 Pt at 2.74 to 2.83", "Pt59": "9 Pt at 2.73 to 2.82", "Pt60": "H66 1.65, C65 2.20, 9 Pt at 2.79 to 2.90", "C65": "H68 1.09, H69 1.09, H67 1.09, Pt60 2.20", "H66": "Pt60 1.65"}, "bader_charges_e": {"Pt54": -0.06, "Pt55": -0.08, "Pt59": -0.07, "Pt60": 0.05, "C65": -0.14, "H66": 0.11}, "work_function_eV": 5.24, "dipole_e_Å": 0.33}, {"state": "the path's end", "is": "a minimum", "energy_eV": 0.23, "lengths_Å": {"H66–C65": 1.09, "H66–Pt54": 5.5, "H66–Pt55": 3.77, "H66–Pt59": 3.96, "C65–Pt60": 3.36}, "stiff_vibrations_per_cm": [1312, 1315, 1533, 1541, 2999, 3086, 3126, 3135], "bonded_neighbours_Å": {"Pt54": "9 Pt at 2.77 to 2.79", "Pt55": "9 Pt at 2.77 to 2.79", "Pt59": "9 Pt at 2.77 to 2.79", "Pt60": "9 Pt at 2.78 to 2.79", "C65": "H67 1.09, H68 1.09, H69 1.09, H66 1.09", "H66": "C65 1.09"}, "bader_charges_e": {"Pt54": -0.06, "Pt55": -0.06, "Pt59": -0.06, "Pt60": -0.03, "C65": 0.0, "H66": -0.01}, "work_function_eV": 5.68, "dipole_e_Å": 0.08}, {"state": "the surface after the step", "is": "a minimum", "bonded_neighbours_Å": {"Pt54": "9 Pt at 2.77 to 2.79", "Pt55": "9 Pt at 2.77 to 2.79", "Pt59": "9 Pt at 2.78 to 2.79", "Pt60": "9 Pt at 2.78 to 2.79"}, "bader_charges_e": {"Pt54": -0.05, "Pt55": -0.05, "Pt59": -0.05, "Pt60": -0.05}, "work_function_eV": 5.82, "dipole_e_Å": 0.0}, {"state": "the leaving gas", "is": "a molecule of CH₄", "lengths_Å": {"H66–C65": 1.09}, "bonded_neighbours_Å": {"C65": "H69 1.09, H66 1.09, H68 1.09, H67 1.09", "H66": "C65 1.09"}, "bader_charges_e": {"C65": 0.02, "H66": 0.0}, "homo_lumo_gap_eV": {"r²SCAN+rVV10": 9.74}}]}, "structures": {"about": "Positions in Å of the reacting groups and the atoms that hold them, with the vacuum along +z. The slab is periodic in its plane, so two bonded atoms may be printed a cell apart. The minima and saddles are r²SCAN+rVV10's.", "the path's start": "Pt54 6.94 -0.80 12.79; Pt55 5.55 1.56 12.84; Pt56 4.12 4.03 12.84; Pt59 8.35 1.59 12.79; Pt60 7.01 4.05 13.03; C65 7.23 4.19 15.08; H66 5.27 3.05 13.74; H67 7.22 3.17 15.48; H68 6.38 4.77 15.45; H69 8.17 4.68 15.32", "the saddle": "Pt54 6.96 -0.79 12.79; Pt55 5.56 1.60 12.82; Pt56 4.14 4.03 12.77; Pt59 8.38 1.59 12.77; Pt60 6.99 4.03 12.95; C65 6.93 4.01 15.15; H66 6.32 3.12 14.15; H67 6.42 3.25 15.75; H68 6.48 4.97 15.34; H69 8.00 3.96 15.36", "the path's end": "Pt54 6.94 -0.80 12.79; Pt55 5.55 1.60 12.79; Pt56 4.16 4.00 12.79; Pt59 8.33 1.60 12.79; Pt60 6.94 4.00 12.79; C65 7.18 4.76 16.05; H66 6.67 3.97 15.49; H67 7.06 4.57 17.12; H68 6.74 5.73 15.79; H69 8.24 4.76 15.79"}, "notes_on_the_results": {"doubts": ["The program warned of the electronic state or energy of the surface before the step (unconfirmed nonmagnetic state).", "The program warned of the electronic state or energy of the path's start (unconfirmed nonmagnetic state).", "The program warned of the electronic state or energy of the saddle (unconfirmed nonmagnetic state).", "The program warned of the electronic state or energy of the path's end (unconfirmed nonmagnetic state).", "The program warned of the electronic state or energy of the surface after the step (unconfirmed nonmagnetic state)."]}, "run_times": ["search for the lowest product with the learned potential PET-MAD and D3(BJ), 2 runs (69 atoms): 78 to 237 s each on 16 vCPUs (AMD EPYC).", "first guesses at the step's saddles with the learned potential PET-MAD and D3(BJ), 2 runs (69 atoms): 172 to 355 s each on 16 vCPUs (AMD EPYC).", "relaxations with a learned potential, and not DFT, 2 runs (64 to 69 atoms): 2 to 29 s each on one shared H100.", "checks of the proposed structures with the learned potential PET-MAD and D3(BJ), 3 runs (69 atoms): 10 to 55 s each on 8 vCPUs (AMD EPYC).", "r²SCAN+rVV10 relaxation in our DFT code, with the learned potential PET-MAD choosing the steps, 10 runs (64 to 69 atoms): 97 to 505 s each on 16 vCPUs (AMD EPYC, Intel Xeon).", "r²SCAN+rVV10 single point in our DFT code, with a search for lower electronic states, 13 runs (64 to 69 atoms): 1,340 to 4,905 s each on 16 vCPUs (AMD EPYC, AMD EPYC 9755, Intel Xeon).", "r²SCAN+rVV10 relaxation of a molecule in our DFT code, with the learned potential PET-MAD choosing the steps, 2 runs (5 atoms): 13 to 15 s each on 8 vCPUs (AMD EPYC).", "r²SCAN+rVV10 single point of a molecule in our DFT code, with a search for lower electronic states, 2 runs (5 atoms): 16 to 18 s each on 8 vCPUs (AMD EPYC).", "search for the step's paths with the learned potential PET-MAD and D3(BJ) (69 atoms): 1,064 s on 16 vCPUs (AMD EPYC).", "searches for saddles and their ends with a learned potential, and not DFT, 3 runs (69 atoms): 8 to 14 s each on one shared H100.", "turning groups about their bonds, with no energies: 2 s on 4 vCPUs (AMD EPYC).", "r²SCAN+rVV10 search for saddles and their ends in our DFT code, with the learned potential PET-MAD choosing the steps (69 atoms): 3,017 s on 16 vCPUs (Intel Xeon).", "rev-vdW-DF2 single point of a molecule in our DFT code, with a search for lower electronic states (5 atoms): 12 s on 8 vCPUs (AMD EPYC).", "RPBE single point of a molecule in our DFT code, with a search for lower electronic states (5 atoms): 8 s on 8 vCPUs (AMD EPYC).", "rev-vdW-DF2 single point in our DFT code, with a search for lower electronic states (69 atoms): 435 s on 16 vCPUs (AMD EPYC).", "RPBE single point in our DFT code, with a search for lower electronic states (69 atoms): 430 s on 16 vCPUs (AMD EPYC).", "rev-vdW-DF2 single points on 3 structures in our DFT code, with a search for lower electronic states (69 atoms): 1,024 s on 16 vCPUs (AMD EPYC).", "RPBE single points on 3 structures in our DFT code, with a search for lower electronic states (69 atoms): 2,131 s on 16 vCPUs (AMD EPYC 9755).", "r²SCAN+rVV10 force constants by finite differences in our DFT code, 4 runs (64 to 69 atoms): 561 to 4,779 s each on 16 vCPUs (AMD EPYC, Intel Xeon).", "r²SCAN+rVV10 force constants by finite differences in our DFT code (5 atoms): 58 s on 8 vCPUs (AMD EPYC)."]}